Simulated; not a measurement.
{"formula": "C10H12F6FeN4O6S2", "space_group": "P-1", "property": "relaxed structure and formation energy", "method": {"name": "r²SCAN+rVV10", "program": "dft", "known_error": "On molecular and organic crystals with hydrogen in our tests, none with a Hubbard U, it put 14 formation energies 0.1 eV per atom below their measured enthalpies, and made volumes 5% too small, on average. Its competing phases and elements may have used any of our builds. Put on one zero, their energies agreed within 0.13 meV per atom in nine of ten, but about one magnetic run in fifty ended in another state."}, "notes": ["The hull is built from a list of measured and predicted phases of these elements, in the same method. Most of those were relaxed by a learned potential and then loosely by DFT, which in a few left the potential's cell as it was.", "In our tests the cohesive energies of 22 transition metals missed by 0.4 eV per atom on average, and a compound carries its elements' errors in proportion.", "The formation energy leaves out zero-point energy, which matters with so much hydrogen.", "The cohesive energy is relative to free atoms, and not to free molecules.", "An organic compound can lie far above the hull and still keep, since its bonds change only over high barriers.", "The groups are judged by their atoms' distances, and leave out bonds to metals.", "A label such as C1 counts that element's sites, in the structure's order.", "Our list of phases has no other structure of this formula, so none was compared.", "Without a U, the gap in r²SCAN+rVV10 of a compound with moments on an open d shell can be several times too narrow.", "r²SCAN+rVV10 can choose the wrong magnetic order, or give one to a crystal that really has none."], "caution": "Some of these results are doubtful; see the notes after them.", "structure": {"cell": {"a": 6.412, "b": 8.257, "c": 8.843, "alpha": 87.36, "beta": 86.99, "gamma": 80.93}, "sites": [["Fe", "1a", 0, 0, 0], ["C", "2i", 0.1085, 0.7345, 0.4396], ["C", "2i", 0.1809, 0.3338, 0.9257], ["C", "2i", 0.2191, 0.4853, 0.8515], ["C", "2i", 0.4117, 0.8439, 0.7937], ["C", "2i", 0.4114, 0.2151, 0.3066], ["O", "2i", 0.1446, 0.9274, 0.2031], ["O", "2i", 0.2769, 0.6333, 0.1809], ["O", "2i", 0.467, 0.8065, 0.3256], ["N", "2i", 0.1436, 0.2144, 0.9863], ["N", "2i", 0.2677, 0.8874, 0.8731], ["H", "2i", 0.0715, 0.5485, 0.8064], ["H", "2i", 0.2728, 0.5626, 0.9336], ["H", "2i", 0.2798, 0.1509, 0.2862], ["H", "2i", 0.3378, 0.4592, 0.7596], ["H", "2i", 0.3646, 0.3471, 0.2857], ["H", "2i", 0.4557, 0.1913, 0.4241], ["S", "2i", 0.2701, 0.778, 0.2683], ["F", "2i", 0.0908, 0.2699, 0.5938], ["F", "2i", 0.1085, 0.8468, 0.5434], ["F", "2i", 0.1893, 0.5877, 0.5012]], "relaxed_in": "r²SCAN+rVV10", "before_relaxation": {"source": "a measured one from the Crystallography Open Database", "space_group": "P-1", "cell": {"a": 6.733, "b": 8.523, "c": 8.948, "alpha": 84.86, "beta": 86.04, "gamma": 80.12}, "sites": [["Fe", "1a", 0, 0, 0], ["C", "2i", 0.1108, 0.7342, 0.4352], ["C", "2i", 0.1842, 0.3281, 0.9303], ["C", "2i", 0.2363, 0.4787, 0.8637], ["C", "2i", 0.3973, 0.8522, 0.7887], ["C", "2i", 0.4254, 0.2014, 0.3076], ["O", "2i", 0.1483, 0.9201, 0.1974], ["O", "2i", 0.2678, 0.6357, 0.1843], ["O", "2i", 0.4509, 0.7969, 0.3198], ["N", "2i", 0.1379, 0.2126, 0.9816], ["N", "2i", 0.2579, 0.8926, 0.8635], ["H", "2i", 0.124, 0.533, 0.822], ["H", "2i", 0.252, 0.544, 0.937], ["H", "2i", 0.322, 0.148, 0.291], ["H", "2i", 0.334, 0.461, 0.79], ["H", "2i", 0.382, 0.309, 0.281], ["H", "2i", 0.457, 0.184, 0.408], ["S", "2i", 0.264, 0.774, 0.2655], ["F", "2i", 0.0773, 0.2726, 0.5952], ["F", "2i", 0.1048, 0.8437, 0.5305], ["F", "2i", 0.1881, 0.5958, 0.5048]]}}, "values": {"formation_energy_eV_per_atom": -0.665, "energy_above_hull_meV_per_atom": 330, "cohesive_energy_eV_per_atom": 4.51, "band_gap_eV": 1.29, "gap_is_direct": false, "least_direct_gap_eV": 1.3, "density_g_per_cm3": 1.86, "volume_Å3_per_atom": 11.25, "magnetic_order": "ferromagnetic", "kind_of_order_is_decided_in_this_method": false, "net_moment_μB_per_formula_unit": 4.0, "covalent_groups_of_non_metals_per_formula_unit": {"CF3O3S": 2, "C2H3N": 4}, "dimensions_of_bonding": 0, "is_polar": false, "nearest_neighbours_Å": {"C–H": 1.09, "C–N": 1.15, "C–F": 1.33, "O–S": 1.44, "Fe–O": 2.08}, "neighbours": {"Fe": "2 O at 2.08 Å and 4 N (2 at 2.11 and 2 at 2.12 Å) [FeO₂N₄ octahedron, angles 87 to 93°]", "C1": "3 F (2 at 1.33 and 1 at 1.34 Å) and 1 S at 1.84 Å", "C2 and C4": "1 N at 1.15 Å and 1 C at 1.44 Å (N–C–C 178°)", "C3 and C5": "3 H at 1.09 Å and 1 C at 1.44 Å", "O1": "1 S at 1.47 Å and 1 Fe at 2.08 Å (S–O–Fe 137°)", "O2 and O3": "1 S at 1.44 to 1.45 Å", "N1 and N2": "1 C at 1.15 Å and 1 Fe at 2.11 to 2.12 Å (C–N–Fe 153 to 172°)", "H1, H2, H3, H4, H5 and H6": "1 C at 1.09 Å", "S": "3 O (1 at 1.44, 1 at 1.45 and 1 at 1.47 Å) and 1 C at 1.84 Å", "F1, F2 and F3": "1 C at 1.33 to 1.34 Å"}, "lowest_mixture_of_other_formulas": [{"formula": "(NH4)3FeF6", "space_group": "P2_12_12_1", "share_of_atoms": 0.537, "formation_energy_eV_per_atom": -1.286}, {"formula": "CO2", "space_group": "Pa-3", "share_of_atoms": 0.22, "formation_energy_eV_per_atom": -1.384, "structure_is_from": "the Materials Project"}, {"formula": "C", "share_of_atoms": 0.171}, {"formula": "S", "share_of_atoms": 0.049}, {"formula": "N2", "space_group": "P4_2/mnm", "share_of_atoms": 0.024, "formation_energy_eV_per_atom": -0.047, "structure_is_from": "the Materials Project"}], "energy_above_that_mixture_meV_per_atom": 330}, "measured": ["Measured at 173 K: a = 6.733 Å, b = 8.523 Å, c = 8.948 Å, α = 84.86°, β = 86.04° and γ = 80.12° (Inorganic Chemistry, 2000; COD 4321646). The relaxed volume is 8.3% smaller. In the measured cell, the relaxed fractional coordinates put every atom but H within 0.17 Å of its measured place, and every H within 0.39 Å. A measured place of H is often rough, above all where it was found with X-rays, which hardly see H and put it too near the atom that it is bonded to.", "Measured: volume 12.27 Å³/atom (173 K, diffraction)."], "notes_on_the_results": {"notes": ["DFT reaches this structure both by itself and after a learned potential has taken the relaxation's first steps. No distortion of lower symmetry was looked for, except any that an order of spins or orbitals brings, so the crystal may be unstable against one.", "The lowest orders that were compared lie within 1 meV per magnetic atom of each other, so in this method the crystal would order only below about 10 K, if at all, unless other pairs of spins couple more strongly.", "Its volume ends 8% smaller than in the measured structure from which it began. The calculation leaves out thermal and zero-point expansion.", "Through its 2 O and 4 N, Fe shares corners with 2 S. Through its 3 O, S shares a corner with 1 Fe. That count leaves out C and F.", "The strongest bonds, judged by their lengths, form separate FeC₁₀O₆N₄H₁₂S₂F₆ groups, and the shortest contact between those is O–H at 2.29 Å. Between atoms other than H it is F–F at 2.78 Å.", "The formation energy is relative to ferromagnetic bcc Fe, graphite, O₂ molecules, N₂ molecules, H₂ molecules, orthorhombic S₈ and F₂ molecules.", "The magnetic order is undecided, since the lowest states are too close to rank with confidence.", "The band gap is indirect, from the zone-boundary point k = (0, 0.5, 0) to the zone-boundary point k = (0.5, 0.5, 0). Both edges of the gap belong to the minority spin. The least direct gap within one spin lies at the zone-boundary point k = (0, 0.5, 0). Here k is in the reciprocal axes of the conventional cell."]}, "run_times": {"relaxation_and_ground_state": ["The learned potential PET-OMat, first guess at the structure, which DFT may not use (41 atoms): 41 s on 4 vCPUs (AMD EPYC).", "r²SCAN+rVV10 single point, 19 runs: from 5 s (41 atoms, 12 k-points, light settings) to 62 s (41 atoms, 96 k-points, spin-polarised) on 16 vCPUs, summing to 4.4 min.", "r²SCAN+rVV10 relaxation, 11 runs: from 17 s (41 atoms, 24 k-points, spin-polarised, 2 steps) to 72 s (41 atoms, 24 k-points, spin-polarised, 14 steps) on 16 vCPUs (AMD EPYC), summing to 7.5 min.", "r²SCAN+rVV10 single point with band energies, 2 runs (41 atoms, 96 k-points, spin-polarised): 48 s (bands at 36 k-points) and 51 s (bands at 107 k-points) on 16 vCPUs (AMD EPYC).", "Together these used 3.7 vCPU-hours."]}}